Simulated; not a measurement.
{"material": "amorphous Ge₁₇S₈₃", "nominal_atomic_percent": {"Ge": 17.0, "S": 83.0}, "how_its_cells_were_made": "A learned potential (a NEP) cooled 6 melts of about 100 atoms (starting temperature 1200 K) at 0.7 K/ps, under 0.3 GPa, and another, PET-MAD, annealed them. VASP, in r²SCAN+rVV10 without spin, then relaxed each glass's atoms and volume at 0 K. The melts were cooled under a load, which was chosen to bring six trial glasses near their measured densities. So fast a quench leaves more disorder than a real glass has, and the composition may really crystallise or unmix.", "cell": "Number 2 of 6. One cell's values scatter about the glass's.", "atoms_in_the_cell": {"Ge": 17, "S": 83}, "structure": {"method": "A learned potential's quench, last relaxed in r²SCAN+rVV10 by our DFT code.", "cubic_cell_side_angstrom": 13.927, "positions_angstrom": {"Ge": [[12.19, 10.46, 13.74], [13.68, 3.93, 4.44], [1.23, 12.18, 13.62], [6.07, 7.36, 9.8], [6.61, 9.64, 7.31], [4.34, 0.1, 6.44], [0.92, 6.56, 6.33], [6.86, 4.34, 1.46], [9.83, 11.86, 1.73], [8.61, 7.01, 2.28], [4.94, 4.16, 10.15], [12.33, 8.39, 11.7], [11.52, 5.95, 6.05], [3.31, 9.61, 1.2], [4.87, 0.81, 3.08], [9.12, 8.15, 7.32], [7.64, 13.92, 2.64]], "S": [[11.02, 5.19, 0.63], [8.79, 0.93, 0.94], [9.45, 6.79, 9.1], [3.02, 3.24, 9.38], [3.36, 13.83, 4.44], [4.68, 7.23, 11.54], [12.79, 2.46, 5.92], [13.88, 13.03, 4.67], [4.71, 10.49, 13.62], [8.41, 12.93, 12.12], [7.11, 7.65, 6.43], [10.02, 2.59, 10.22], [2.2, 11.65, 11.67], [7.06, 10.05, 2.07], [0.35, 2.94, 2.53], [13.31, 1.42, 9.41], [11.54, 10.47, 1.96], [2.96, 11.53, 8.11], [5.85, 5.5, 8.61], [3.96, 7.3, 3.48], [2.15, 0.24, 0.27], [3.84, 9.37, 3.39], [10.54, 13.76, 0.79], [10.19, 4.32, 6.88], [8.96, 12.49, 3.68], [9.76, 2.87, 12.22], [0.5, 8.45, 5.13], [2.6, 6.88, 7.75], [13.67, 13.37, 9.0], [4.9, 5.27, 12.12], [11.96, 6.18, 11.52], [8.29, 8.99, 3.3], [0.85, 2.54, 12.18], [4.07, 2.54, 1.85], [2.65, 10.45, 6.45], [10.66, 9.81, 12.24], [3.39, 3.26, 7.34], [13.27, 9.09, 9.78], [8.12, 4.1, 12.53], [9.09, 0.86, 9.51], [8.45, 5.49, 3.92], [8.75, 3.9, 2.62], [11.89, 12.45, 8.48], [0.59, 9.83, 6.61], [9.75, 13.17, 10.57], [2.37, 1.16, 12.37], [13.67, 8.83, 13.44], [2.31, 6.78, 2.38], [13.13, 5.9, 7.58], [12.61, 5.49, 13.36], [8.19, 10.85, 0.54], [6.99, 6.5, 0.85], [11.25, 13.22, 6.67], [6.76, 1.45, 4.08], [5.08, 2.2, 6.82], [1.26, 8.5, 10.26], [8.69, 10.24, 7.92], [5.73, 13.19, 1.73], [1.52, 10.93, 1.52], [12.17, 5.51, 3.99], [13.69, 13.61, 2.71], [5.22, 9.29, 9.01], [12.98, 12.48, 13.2], [5.89, 11.05, 5.74], [3.34, 10.01, 12.14], [6.22, 12.82, 6.77], [10.66, 7.13, 1.42], [13.08, 1.64, 11.47], [12.1, 12.09, 5.2], [1.66, 4.89, 5.01], [2.58, 13.55, 7.73], [5.31, 0.76, 9.8], [6.41, 2.44, 10.27], [10.73, 8.04, 5.82], [2.88, 7.49, 0.54], [1.67, 6.62, 9.56], [4.98, 4.17, 2.69], [12.8, 1.5, 2.38], [5.25, 13.5, 11.46], [6.66, 3.03, 13.57], [8.21, 7.67, 10.49], [6.74, 12.09, 11.26], [10.8, 2.83, 5.59]]}}, "density": {"method": "The volume that VASP's r²SCAN+rVV10 gave after the learned potential's quench.", "known_error": "It was about 4% under the measured density in 32 chalcogenide glasses and films.", "g_per_cm3": 2.39}, "thermal_conductivity": {"method": "Calculated by the harmonic theory of Allen and Feldman, in r²SCAN+rVV10 without spin, by our plane-wave PAW DFT code. That relaxed the cell's atoms again at its volume, to 0.003 eV/Å, and found its force constants by perturbation theory, at 300 eV and Γ. They were interpolated to 4×4×4 wavevectors, with the long-ranged forces of the Born charges. A mode's diffusivity sums its couplings to the others by the heat flux, and we gave that sum's delta function a Gaussian's standard deviation of 0.65 meV, which is four spacings of the lower half of the modes. The modes have Bose–Einstein statistics, and the structure is frozen at every temperature. Anharmonicity, the long free paths of sound waves, any electrons' heat and a film's interfaces are left out.", "known_error": "It usually reads low, and it failed its check on changes. For about 35 chalcogenide glasses and films at room temperature, it gave a median of about 0.75 of the measured value, and 0.6 to 1.15 for eight in ten. Most bulk selenides read about 0.7, as did Ge₂Sb₂Te₅, the best-measured film, while one laboratory's films and two Te-rich glasses mostly read high. It followed the changes among bulk Ge–Ga–Se glasses, but among like tellurides it did worse than assuming none. Other temperatures are unchecked, and many such glasses soften or crystallise below 600 K.", "at_300_k_w_per_m_k": 0.161, "along_x_y_and_z_at_300_k_w_per_m_k": [0.155, 0.193, 0.134], "by_temperature_w_per_m_k": {"100 K": 0.135, "150 K": 0.148, "200 K": 0.155, "250 K": 0.159, "300 K": 0.161, "400 K": 0.163, "500 K": 0.164, "600 K": 0.165}}, "dielectric_response": {"method": "Perturbation theory in r²SCAN+rVV10 by our DFT code, on one shifted k-point, with the ions' part from the harmonic modes at Γ. One soft mode can dominate that part in a cell.", "known_error": "These weren't checked against measurements, and defect levels in a quenched cell's gap can inflate them. In 99 chalcogenide cells the electronic constant was a median 6% above that of a method in VASP, and the static one 9%.", "electronic_dielectric_constant": 4.53, "static_dielectric_constant": 5.37, "mean_born_charges_e": {"Ge": 2.36, "S": -0.48}}, "run_times": ["r²SCAN+rVV10 relaxation, perturbation theory with a field and Allen–Feldman sums in our DFT code (100 atoms): 482 s on 16 vCPUs (AMD EPYC)."]}